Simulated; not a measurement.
{"what": "the F 1s, Si 2p and O 1s XPS lines at a defect", "defect": "a dangling bond on Si, backed by two Si and one O", "passivant": "F", "place": "0.6 Å into the Si from interface 4, the lower (001) face of Si under SiO₂", "stack": "HfO₂/SiO₂ on Si(001) (model 2)", "series": ["XPS lines: F on the dangling bonds in a stack of HfO₂/SiO₂ on Si(001) (model 2)"], "model": "The clean cell has 289 atoms and is 10.9 × 10.9 Å in the plane. It repeats 16 Å of Si, 6 Å of amorphous SiO₂, 11 Å of amorphous HfO₂ and 6 Å of amorphous SiO₂, with no vacuum. The cell is a periodic stack of 16 Å of Si(001), at its own r²SCAN lattice in the plane, and 11 Å of amorphous HfO₂, of about 9.3 g/cm³, with 6 Å of amorphous SiO₂ between them on each side. The channel's two faces have 24 Si–O and 4 Si–H bonds, and 2 Si–Si between their own atoms. The film has just enough oxygen to close every shell. The learned potentials NEP89 and PET-MAD melted the film and cooled it over about 160 ps, with restraints that kept the faces' chosen bonds, the layers and a small dipole, and kept it from crystallising. It was chosen from several such quenches for a clean gap and a weak field in the channel, in r²SCAN. r²SCAN made and undid 48 defects in it, to let it settle, and relaxed its atoms and its period. A real interface has many local structures, and this is only one model. The disorder of so small a cell leaves a built-in field of about 0.6 V/nm in the film, in HSE06, which shifts its levels with depth.", "method": "XPS binding energies by ΔSCF in VASP 6.6.1, with plane waves to 420 eV and PAW potentials, in the screened hybrid HSE06, the meta-GGA r²SCAN and the GGA PBEsol, each self-consistent. A binding energy is the total energy with one core electron taken from one atom, less the ground state's, with the atoms held. The valence electrons relax about the hole. The hole is spherical and has no spin, and the other core electrons are frozen, so there are no multiplets, spin–orbit splittings, satellites or widths. The structures were relaxed beforehand in our DFT code's HSE06. The runs have the one k-point (¼, ¼, ¼). The electron leaves the cell, and the hole's periodic images are removed by this study's own solution of Komsa and Pasquarello's model, with the layers' calculated optical permittivities. That leaves a lone hole at its nearest interface, with the thick layer on each side going on for ever, and with any layer of under 8.5 Å between them as it is. No layer has free carriers. The defect has the lowest form that a search found near its site, from starts that were built by rule or proposed by learned potentials. It's named as it was built, and its bonds show what it became. Only a few of the added and near atoms have a hole. Most near ones were picked for a bond to an added atom or for the largest change of their potential in our DFT code, so they aren't typical. Each charge has the spin that a search for lower electronic states found in our DFT code, and keeps it with the hole. Of the charges that stayed at the defect, those given are up to three that HSE06 has lowest as the Fermi level crosses the gap of Si, with the one at its top, and the neutral one of a bare O vacancy. None under −4 was tried, and those over +4 only for some impurities and added protons. The defect's own images are removed by that model too, with static permittivities, and its cell is lined up with the clean stack at the far atoms. The PAW files are F, H, Hf_sv_GW, O and Si_GW. VASP's warning from BRMIX comes once, as a charged cell's run starts from neutral atoms' densities, and is harmless there. Where mixing didn't settle, a run went on by direct minimisation, and any error from FEXCP is that first try's.", "known_errors": "Against measurements, this study's HSE06 values (r²SCAN's at metals) were off on average by 0.32 eV (28.4%) in 55 shifts of atoms at interfaces or defects (with the right sign in 50 of the 51 of 0.3 eV or more), 0.33 eV (12.1%) in 16 shifts between layers (with the right sign in 16 of the 16 of 0.3 eV or more) and 0.42 eV (42% of a typical shift of 1 eV) in 38 lines counted from another element's or from a metal's Fermi level. Our marks are 25% with nine right signs in ten for each of the first two groups, and 0.5 eV for the third. By those, the first misses. Without GeO₂'s values, whose miss led us to change Ge's PAW file, the first group was 0.29 eV (26.6%) off, and the first misses. 49 more measured values have no calculated one. A measured peak's assignment to a bonding is itself often inferred, and some were measured on another shell, as Ga's and Ge's 3d. Of the shifts in the first two groups, Si's 36 were 0.20 eV (10.8%) off; O's 12 were 0.50 eV (32.1%) off. As a test of the frozen core, HSE06's shifts between gas molecules were set against all-electron ΔSCF in PySCF: F 1s was, on average over 9 shifts, 0.05 eV (3%) off, mostly too large; Si 2p was, on average over 5 shifts, 0.26 eV (12%) too large; O 1s was, on average over 15 shifts, 0.02 eV (1%) off. In r²SCAN, a cell of twice the area moved six shifts in three clean stacks by up to 0.04 eV (4% of a shift of 1 eV), and a 4 × 4 mesh of k-points by up to 0.01. A shift between two layers includes this model's interface dipole. Its error can only be judged from the band offsets, which have the functional's own error too. In our DFT code's HSE06 its barrier for holes from Si into amorphous SiO₂, as a mean over its interfaces, is 0.63 eV (14%) under the median of 4 laboratories' measurements. In our DFT code's HSE06 its barrier for holes from amorphous HfO₂ into amorphous SiO₂, as a mean over its interfaces, is 0.32 eV (32%) under the median of 2 laboratories' measurements. Over this study's defects the size checks average 0.02, 0.03 and 0.07 eV at charges 0, ±1 and ±2 (about 9, 3 and 6% of the initial-state changes), though far-reaching forms have none. At ±3 and ±4, where few have one, the correction for the defect's images averages 0.4 eV (25%). No higher charge has one, so those are the least sure. ", "notes": ["A hole and its periodic images can pull an empty level under the filled ones, and the lowest state then has electrons in that level, which sudden photoemission need not put there. Where that happened or was likely, or the run didn't settle, the value is instead that of the state which direct minimisation reaches from the ground state's orbitals, with no empty bands, of which VASP warns. That is so in PBEsol for O171 in the clean stack and O240 in the clean stack.", "No value is given where the far atoms' levels don't move as a lone hole would move them, so that its images can't be removed. That is so in PBEsol for O133 in the clean stack."], "conventions": "A shift is positive where the binding energy is higher, and counts from a layer's mean line in the clean stack: Si 2p from that of the Si and O 1s from that of the amorphous SiO₂ between interfaces 1 and 2. A mean line is that of the layer's regular inner atoms, with their mean initial state and the mean screening of up to three of them. A shift's initial-state part is that of the core's Kohn–Sham level in the ground state, and its final-state part is the rest, which comes from how the hole is screened. Each binding energy is calculated as a difference from the same line in a gas, and put on an absolute scale by the measured F 1s at 694.23 eV in HF (as given in Huang, J. Chem. Theory Comput., 20, 7990, 2024), Si 2p at 107.3 eV in SiH₄ (as given in Ozaki, arXiv:1607.05544, 2016) and O 1s at 539.9 eV in H₂O (as given in Huang, J. Chem. Theory Comput., 20, 7990, 2024). A shift uses no measured value. The valence edge of Si is its bulk's, at the layer's middle in the clean stack, in each functional's own bands, and a crystal's includes spin–orbit coupling. Its distance from this cell's last filled level is our DFT code's, with r²SCAN's for PBEsol. A measurement from the Fermi level is higher by that level's height over the edge. An IAO charge is an atom's charge in our DFT code's intrinsic atomic orbitals, in HSE06, without the hole. Atoms keep their numbers in the clean stack. A depth counts from the plane that divides two layers, which an interface's own atoms can lie on either side of. Interface 1 is the upper (001) face of Si under SiO₂. Interface 2 is the first interface of SiO₂ with HfO₂. Interface 3 is the second interface of SiO₂ with HfO₂. Interface 4 is the lower (001) face of Si under SiO₂. Added atoms follow the last. A change is an atom's binding energy with the defect, less its own in the clean stack. Places in Å count from the defect's centre, with z across the layers.", "mean_lines_of_the_clean_stack": [{"line": "Si 2p", "layer": "Si", "inner_atoms": 64, "of_which_a_hole_counts_in_the_mean": 1, "shift_eV": "the zero", "Si 2p binding energy from the valence edge of Si, eV": {"HSE06": 99.16, "r²SCAN": 99.3, "PBEsol": 99.61}, "standard_deviation_of_their_initial_state_shifts_in_PBEsol_eV": 0.07, "slope_of_the_layer's_initial_state_shifts_along_z_in_PBEsol_eV_per_nm": 0.09, "part of the line that is screening by the other layers, in the continuum model, eV": 0.03}, {"line": "Si 2p", "layer": "amorphous SiO₂ between interfaces 1 and 2", "inner_atoms": 9, "of_which_a_hole_counts_in_the_mean": 3, "shift_eV": {"HSE06": 4.05, "r²SCAN": 4.13, "PBEsol": 3.73}, "Si 2p binding energy from the valence edge of Si, eV": {"HSE06": 103.21, "r²SCAN": 103.43, "PBEsol": 103.33}, "standard_deviation_of_their_initial_state_shifts_in_PBEsol_eV": 0.23, "slope_of_the_layer's_initial_state_shifts_along_z_in_PBEsol_eV_per_nm": -0.11, "part of the line that is screening by the other layers, in the continuum model, eV": -0.47}, {"line": "O 1s", "layer": "amorphous SiO₂ between interfaces 1 and 2", "inner_atoms": 13, "of_which_a_hole_counts_in_the_mean": 3, "shift_eV": "the zero", "O 1s binding energy from the valence edge of Si, eV": {"HSE06": 532.25, "r²SCAN": 532.54, "PBEsol": 532.67}, "standard_deviation_of_their_initial_state_shifts_in_PBEsol_eV": 0.13, "slope_of_the_layer's_initial_state_shifts_along_z_in_PBEsol_eV_per_nm": -0.11, "part of the line that is screening by the other layers, in the continuum model, eV": -0.52}, {"line": "O 1s", "layer": "amorphous HfO₂", "inner_atoms": 31, "of_which_a_hole_counts_in_the_mean": 3, "shift_eV": {"HSE06": -1.71, "r²SCAN": -1.77, "PBEsol": -1.64}, "O 1s binding energy from the valence edge of Si, eV": {"HSE06": 530.54, "r²SCAN": 530.77, "PBEsol": 531.03}, "standard_deviation_of_their_initial_state_shifts_in_PBEsol_eV": 0.25, "slope_of_the_layer's_initial_state_shifts_along_z_in_PBEsol_eV_per_nm": -0.56, "part of the line that is screening by the other layers, in the continuum model, eV": 0.01}, {"line": "Si 2p", "layer": "amorphous SiO₂ between interfaces 3 and 4", "inner_atoms": 10, "of_which_a_hole_counts_in_the_mean": 3, "shift_eV": {"HSE06": 3.47, "r²SCAN": 3.58, "PBEsol": 3.23}, "Si 2p binding energy from the valence edge of Si, eV": {"HSE06": 102.63, "r²SCAN": 102.89, "PBEsol": 102.83}, "standard_deviation_of_their_initial_state_shifts_in_PBEsol_eV": 0.31, "slope_of_the_layer's_initial_state_shifts_along_z_in_PBEsol_eV_per_nm": 0.22, "part of the line that is screening by the other layers, in the continuum model, eV": -0.57}, {"line": "O 1s", "layer": "amorphous SiO₂ between interfaces 3 and 4", "inner_atoms": 15, "of_which_a_hole_counts_in_the_mean": 3, "shift_eV": {"HSE06": -0.4, "r²SCAN": -0.38, "PBEsol": -0.34}, "O 1s binding energy from the valence edge of Si, eV": {"HSE06": 531.84, "r²SCAN": 532.16, "PBEsol": 532.34}, "standard_deviation_of_their_initial_state_shifts_in_PBEsol_eV": 0.23, "slope_of_the_layer's_initial_state_shifts_along_z_in_PBEsol_eV_per_nm": 0.22, "part of the line that is screening by the other layers, in the continuum model, eV": -0.47}], "the_same_atoms_in_the_clean_stack": [{"atom": "Si4", "place": "0.5 Å into the Si from interface 4", "bonds_angstrom": {"H114": 1.486, "O108": 1.642, "Si10": 2.328, "Si15": 2.335}, "iao_charge": 0.69, "Si 2p shift, eV": {"HSE06": 0.93, "r²SCAN": 1.0, "PBEsol": 0.85}, "parts_of_PBEsol's_shift_eV": {"initial_state": 0.25, "final_state": 0.6}}, {"atom": "O108", "place": "0.1 Å into the Si from interface 4", "bonds_angstrom": {"Si3": 1.634, "Si4": 1.642}, "bond_angles_degrees": [152], "iao_charge": -0.9, "O 1s shift, eV": {"HSE06": -1.45, "r²SCAN": -1.4, "PBEsol": -1.34}, "parts_of_PBEsol's_shift_eV": {"initial_state": -0.35, "final_state": -0.99}}], "with_the_defect": [{"charge": "0", "net_spin_moment_mu_B": 0, "Fermi levels at which our DFT code's HSE06 has it lowest of the charges that stayed at the defect, in eV over the valence edge of Si where that layer comes nearest, in a gap of 1.13 eV": [0.0, 1.13], "place": "at interface 4", "new_bonds_angstrom": {"Si4–F290": 1.59}, "atoms_with_a_hole": [{"atom": "F290", "which": "added", "place": "0.7 Å into the amorphous SiO₂ from interface 4", "bonds_angstrom": {"Si4": 1.593}, "iao_charge": -0.53, "F 1s binding energy from the valence edge of Si, eV": {"HSE06": 685.19, "r²SCAN": 685.55, "PBEsol": 685.63}}, {"atom": "Si4", "which": "bonded to the added F", "place": "0.6 Å into the Si from interface 4", "bonds_angstrom": {"F290": 1.593, "O108": 1.627, "Si10": 2.321, "Si15": 2.328}, "iao_charge": 1.16, "Si 2p shift, eV": {"HSE06": 1.77, "r²SCAN": 1.82, "PBEsol": 1.61}, "parts_of_PBEsol's_shift_eV": {"initial_state": 0.86, "final_state": 0.75}, "change_eV": {"HSE06": 0.84, "r²SCAN": 0.82, "PBEsol": 0.76}, "parts_of_PBEsol's_change_eV": {"initial_state": 0.61, "final_state": 0.15}}, {"atom": "O108", "which": "2.0 Å from the defect's centre", "place": "0.1 Å into the Si from interface 4", "bonds_angstrom": {"Si4": 1.627, "Si3": 1.64}, "bond_angles_degrees": [151], "iao_charge": -0.9, "O 1s shift, eV": {"HSE06": -1.29, "r²SCAN": -1.25, "PBEsol": -1.2}, "parts_of_PBEsol's_shift_eV": {"initial_state": -0.24, "final_state": -0.96}, "change_eV": {"HSE06": 0.16, "r²SCAN": 0.16, "PBEsol": 0.14}, "parts_of_PBEsol's_change_eV": {"initial_state": 0.11, "final_state": 0.03}}], "near_atoms_angstrom": {"F290": [0.34, 0.32, -0.65], "Si4": [-0.34, -0.32, 0.64], "O108": [-1.42, -1.43, 0.15], "Si10": [-1.52, 1.24, 1.9], "Si15": [1.21, -1.49, 1.93], "Si3": [-2.52, -2.61, 0.46], "O117": [1.86, -3.12, -0.8], "O123": [-0.36, -2.99, -2.24], "Si7": [2.68, -2.63, 0.51], "O111": [-3.04, 2.17, -0.86], "Si1": [-2.6, 2.82, 0.57], "Si18": [-0.08, 2.59, 3.16], "O109": [3.79, -1.53, 0.05], "Si23": [2.53, -0.07, 3.25], "O115": [3.23, 2.4, -1.06], "Si19": [-2.96, -0.17, 3.11], "Si20": [-0.15, -2.88, 3.25], "O113": [-2.75, -3.27, -1.02], "Si5": [3.18, 3.01, 0.49]}, "PBEsol's initial-state changes of the near atoms' lines, with no hole, eV": {"Si4 2p": 0.61, "O108 1s": 0.11, "Si10 2p": -0.01, "Si15 2p": -0.01, "Si3 2p": 0.06, "O117 1s": 0.0, "O123 1s": -0.01, "Si7 2p": 0.03, "O111 1s": 0.0, "Si1 2p": 0.02, "Si18 2p": 0.01, "O109 1s": 0.01, "Si23 2p": 0.01, "O115 1s": -0.04, "Si19 2p": 0.02, "Si20 2p": 0.02, "O113 1s": 0.02, "Si5 2p": 0.0}}], "agreement_of_the_functionals_on_the_changes": {"margin": 0.1, "all methods": {"on_each_atom's_sign": {"agree": 2, "disagree": 0}, "on_each_pair's_order": {"agree": 1, "disagree": 0}}, "r²SCAN against HSE06": {"on_each_atom's_sign": {"agree": 2, "disagree": 0}, "on_each_pair's_order": {"agree": 1, "disagree": 0}, "mean_difference": -0.01, "mean_absolute_difference_as_percent_of_the_mean_size": 2.0, "mean_absolute_difference_in_changes_between_atoms_as_percent_of_their_mean_size": 2.9}, "PBEsol against HSE06": {"on_each_atom's_sign": {"agree": 2, "disagree": 0}, "on_each_pair's_order": {"agree": 1, "disagree": 0}, "mean_difference": -0.05, "mean_absolute_difference_as_percent_of_the_mean_size": 10.0, "mean_absolute_difference_in_changes_between_atoms_as_percent_of_their_mean_size": 8.8}}, "median minutes for one hole on 32 CPUs, with each functional starting from the last one's orbitals": {"PBEsol": 9.7, "r²SCAN": 9.5, "HSE06": 58.8}, "run_times": ["single points of the ground state in VASP, in PBEsol, then r²SCAN, then HSE06, 2 runs (289 atoms): 5,126 to 5,166 s each on 32 vCPUs (AMD EPYC, Intel Xeon).", "single points with a core hole in VASP, in PBEsol, then r²SCAN, then HSE06, 21 runs (289 atoms): 3,284 to 9,275 s each on 32 vCPUs (AMD EPYC, Intel Xeon).", "single points with a core hole and no empty bands in VASP, from PBEsol's ground state, in PBEsol, 2 runs (289 atoms): 731 to 908 s each on 32 vCPUs (AMD EPYC, Intel Xeon)."]}